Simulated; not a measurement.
{"formula": "C15H9BrClF4IO3", "space_group": "P-1", "property": "relaxed structure and formation energy", "method": {"name": "r²SCAN+rVV10", "program": "dft", "known_error": "On molecular and organic crystals with hydrogen in our tests, none with a Hubbard U, it put 14 formation energies 0.1 eV per atom below their measured enthalpies, and made volumes 5% too small, on average. Its competing phases and elements may have used any of our builds. Put on one zero, their energies agreed within 0.13 meV per atom in nine of ten, but about one magnetic run in fifty ended in another state."}, "notes": ["The values with spin–orbit coupling rest on a further run, with no atom moved. All the others leave it out.", "The hull is built from a list of measured and predicted phases of these elements, in the same method. Most of those were relaxed by a learned potential and then loosely by DFT, which in a few left the potential's cell as it was.", "The formation energy leaves out zero-point energy, which matters with so much hydrogen.", "The cohesive energy is relative to free atoms, and not to free molecules.", "An organic compound can lie far above the hull and still keep, since its bonds change only over high barriers.", "The groups are judged by their atoms' distances, and leave out bonds to metals.", "A label such as C1 counts that element's sites, in the structure's order.", "Our list of phases has no other structure of this formula, so none was compared.", "In a crystal of molecules, the gap in r²SCAN+rVV10 was typically 35 to 45% narrower than by G₀W₀ in our tests."], "structure": {"cell": {"a": 7.949, "b": 8.244, "c": 13.404, "alpha": 71.66, "beta": 87.46, "gamma": 86.38}, "sites": [["C", "2i", 0.0093, 0.331, 0.3727], ["C", "2i", 0.0482, 0.0737, 0.8622], ["C", "2i", 0.0761, -0.0013, 0.3682], ["C", "2i", 0.0892, 0.9376, 0.6302], ["C", "2i", 0.1069, 0.9036, 0.8916], ["C", "2i", 0.1227, 0.7727, 0.6261], ["C", "2i", 0.1629, 0.2016, 0.8389], ["C", "2i", 0.1734, 0.2656, 0.3695], ["C", "2i", 0.2122, 0.098, 0.3692], ["C", "2i", 0.2777, 0.8576, 0.9007], ["C", "2i", 0.3338, 0.1549, 0.8474], ["C", "2i", 0.3869, 0.0203, 0.3738], ["C", "2i", 0.3926, 0.9852, 0.8786], ["C", "2i", 0.3907, 0.4875, 0.1911], ["C", "2i", 0.4476, 0.416, 0.8479], ["H", "2i", 0.0179, 0.5404, 0.624], ["H", "2i", 0.0857, 0.8928, 0.1438], ["H", "2i", 0.1023, 0.8684, 0.368], ["H", "2i", 0.1181, 0.3343, 0.8141], ["H", "2i", 0.192, 1.0175, 0.6305], ["H", "2i", 0.2514, 0.7236, 0.6217], ["H", "2i", 0.3208, 0.7245, 0.9241], ["H", "2i", 0.508, 0.808, 0.3852], ["H", "2i", 0.527, 0.9535, 0.8844], ["O", "2i", 0.39, 0.8572, 0.3773], ["O", "2i", 0.4596, 0.2746, 0.8179], ["O", "2i", 0.4868, 0.9047, 0.6251], ["I", "2i", 0.3587, 0.4413, 0.3665], ["Br", "2i", 0.0487, 0.2702, 0.083], ["Cl", "2i", 0.2868, 0.3611, 0.5821], ["F", "2i", 0.2562, 0.5805, 0.1419], ["F", "2i", 0.3148, 0.5246, 0.8068], ["F", "2i", 0.4022, 0.3394, 0.1699], ["F", "2i", 0.4295, 0.379, 0.9539]], "relaxed_in": "r²SCAN+rVV10", "before_relaxation": {"source": "a measured one from the Crystallography Open Database", "space_group": "P-1", "cell": {"a": 7.987, "b": 8.239, "c": 13.69, "alpha": 74.8, "beta": 84.25, "gamma": 86.58}, "sites": [["C", "2i", 0.0112, 0.3433, 0.3697], ["C", "2i", 0.0466, 0.0746, 0.8528], ["C", "2i", 0.0693, 0.007, 0.3714], ["C", "2i", 0.0933, 0.925, 0.6301], ["C", "2i", 0.1, 0.9102, 0.8911], ["C", "2i", 0.1234, 0.7589, 0.6295], ["C", "2i", 0.1636, 0.2001, 0.8257], ["C", "2i", 0.1725, 0.2733, 0.3699], ["C", "2i", 0.2073, 0.1048, 0.3718], ["C", "2i", 0.2662, 0.8661, 0.9063], ["C", "2i", 0.3302, 0.1548, 0.8406], ["C", "2i", 0.3808, 0.0222, 0.3781], ["C", "2i", 0.3842, 0.9922, 0.8801], ["C", "2i", 0.3863, 0.4942, 0.1967], ["C", "2i", 0.454, 0.4085, 0.8468], ["H", "2i", 0.0079, 0.544, 0.6309], ["H", "2i", 0.067, 0.8988, 0.1548], ["H", "2i", 0.0877, 0.8942, 0.3722], ["H", "2i", 0.1307, 0.3117, 0.7983], ["H", "2i", 0.1826, 0.9917, 0.6315], ["H", "2i", 0.2332, 0.7145, 0.6285], ["H", "2i", 0.2992, 0.7546, 0.9336], ["H", "2i", 0.484, 0.811, 0.395], ["H", "2i", 0.4974, 0.9661, 0.8893], ["O", "2i", 0.3805, 0.8625, 0.386], ["O", "2i", 0.4587, 0.2754, 0.807], ["O", "2i", 0.4939, 0.9004, 0.6254], ["I", "2i", 0.3619, 0.4448, 0.3655], ["Br", "2i", 0.0591, 0.2621, 0.0789], ["Cl", "2i", 0.3005, 0.3551, 0.5764], ["F", "2i", 0.2506, 0.5838, 0.1588], ["F", "2i", 0.3192, 0.5137, 0.8233], ["F", "2i", 0.3944, 0.3484, 0.1693], ["F", "2i", 0.447, 0.3627, 0.9495]]}}, "values": {"formation_energy_eV_per_atom": -0.397, "energy_above_hull_meV_per_atom": 309, "cohesive_energy_eV_per_atom": 4.9, "band_gap_eV": 2.86, "gap_is_direct": false, "least_direct_gap_eV": 2.89, "density_g_per_cm3": 2.22, "volume_Å3_per_atom": 12.23, "magnetic_order": "none", "formation_energy_with_spin_orbit_eV_per_atom": -0.396, "band_gap_with_spin_orbit_eV": 2.84, "least_direct_gap_with_spin_orbit_eV": 2.88, "covalent_groups_of_non_metals_per_formula_unit": {"C15H9BrF4IO3": 1}, "dimensions_of_bonding": 0, "is_polar": false, "nearest_neighbours_Å": {"H–O": 0.99, "C–H": 1.08, "C–O": 1.22, "C–F": 1.34, "C–C": 1.38, "C–Br": 1.89, "H–Cl": 2.05, "C–I": 2.12}, "neighbours": {"C1, C2, C3, C4, C6, C7, C10 and C13": "1 H at 1.08 Å and 2 C at 1.38 to 1.40 Å (C–C–C 119 to 122°)", "C5": "2 C at 1.39 Å (122° apart) and 1 Br at 1.89 Å", "C8": "2 C at 1.38 and 1.40 Å (123° apart) and 1 I at 2.12 Å", "C9": "3 C (2 at 1.40 and 1 at 1.49 Å)", "C11": "2 C at 1.38 and 1.39 Å and 1 O at 1.41 Å", "C12": "2 O at 1.22 and 1.33 Å (123° apart) and 1 C at 1.49 Å", "C14": "2 F at 1.34 Å (108° apart), 1 C at 1.54 Å and 1 I at 2.26 Å", "C15": "1 O at 1.34 Å, 2 F at 1.36 Å and 1 C at 1.54 Å", "H1, H2, H3, H4, H5, H6, H7 and H9": "1 C at 1.08 Å", "H8": "1 O at 0.99 Å, facing 1 Cl at 2.05 Å (O–H···Cl 162°)", "O1": "1 H at 0.99 Å and 1 C at 1.33 Å", "O2": "2 C at 1.34 and 1.41 Å (121° apart)", "O3": "1 C at 1.22 Å", "I": "2 C at 2.12 and 2.26 Å (88° apart) and 1 Cl at 2.80 Å", "Br": "1 C at 1.89 Å", "Cl": "1 H at 2.05 Å (bonded to another atom) and 1 I at 2.80 Å", "F1, F2, F3 and F4": "1 C at 1.34 to 1.36 Å"}, "lowest_mixture_of_other_formulas": [{"formula": "C", "share_of_atoms": 0.426}, {"formula": "(H3O)(HF)3F", "space_group": "P-1", "share_of_atoms": 0.324, "formation_energy_eV_per_atom": -1.541, "structure_is_from": "the Materials Project"}, {"formula": "(H3O)Cl", "space_group": "R3m", "share_of_atoms": 0.147, "formation_energy_eV_per_atom": -0.969, "structure_is_from": "the Materials Project"}, {"formula": "IBr", "space_group": "Cmcm", "share_of_atoms": 0.059, "formation_energy_eV_per_atom": -0.07, "structure_is_from": "the Materials Project"}, {"formula": "CO2", "space_group": "Pa-3", "share_of_atoms": 0.044, "formation_energy_eV_per_atom": -1.384, "structure_is_from": "the Materials Project"}], "energy_above_that_mixture_meV_per_atom": 309}, "measured": ["Measured at 100 K: a = 7.987 Å, b = 8.239 Å, c = 13.690 Å, α = 74.80°, β = 84.25° and γ = 86.58° (Gruber et al., Chemical communications (Cambridge, England), 2018; COD 7121967). The relaxed volume is 3.8% smaller. In the measured cell, the relaxed fractional coordinates put every atom but H within 0.24 Å of its measured place, and every H within 0.34 Å. A measured place of H is often rough, above all where it was found with X-rays, which hardly see H and put it too near the atom that it is bonded to."], "notes_on_the_results": {"notes": ["DFT reaches this structure both by itself and after a learned potential has taken the relaxation's first steps. No distortion of lower symmetry was looked for, except any that an order of spins or orbitals brings, so the crystal may be unstable against one.", "The strongest bonds, judged by their lengths, form separate C₁₅H₉O₃IBrClF₄ groups, and the shortest contact between those is H–Cl at 2.05 Å. Between atoms other than H it is F–F at 2.81 Å.", "The formation energy is relative to graphite, H₂ molecules, O₂ molecules, solid I₂, solid Br₂, Cl₂ molecules and F₂ molecules.", "No moments survive from a start with parallel spins.", "The band gap is indirect, from the zone-boundary point k = (0, 0, 0.5) to a point near k = (0.37, −0.12, 0.03). The least direct gap lies at Γ. Here k is in the reciprocal axes of the conventional cell."]}, "run_times": {"relaxation_and_ground_state": ["The learned potential PET-MAD, first guess at the structure, which DFT may not use (68 atoms): 42 s on 4 vCPUs (AMD EPYC).", "r²SCAN+rVV10 single point, 3 runs (68 atoms, 12 k-points): from 12 s to 30 s (spin-polarised) on 16 vCPUs (Intel Xeon), summing to 65 s.", "r²SCAN+rVV10 relaxation, 5 runs (68 atoms): from 18 s (12 k-points, 2 steps) to 2.2 min (12 k-points, 13 steps) on 16 vCPUs (Intel Xeon), summing to 5.2 min.", "r²SCAN+rVV10 single point with band energies, 2 runs (68 atoms, 12 k-points): 39 s (bands at 59 k-points) and 50 s (bands at 30 k-points) on 16 vCPUs.", "r²SCAN+rVV10+SOC single point with band energies (68 atoms, 12 k-points, bands at 15 k-points): 56 s on 16 vCPUs (Intel Xeon).", "Together these used 2.4 vCPU-hours."]}}